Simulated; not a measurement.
{"material": "amorphous Si₅₃Na₂₆Zr₁₂Ti₉ oxide", "nominal_atomic_percent": {"Na": 9.96, "O": 61.69, "Si": 20.31, "Ti": 3.45, "Zr": 4.6}, "how_its_cells_were_made": "The learned potential PET-MAD-S 1.6 cooled 6 melts of about 100 atoms (starting temperature 4000 to 4300 K) at 88 to 95 K/ps, with its pressure corrected to DFT's, to 45% of their starting temperature, and then to 300 K in a few ps. VASP, in r²SCAN+rVV10 without spin, then relaxed each glass's atoms and volume at 0 K. Springs kept the hot anions from pairing. So fast a quench leaves more disorder than a real glass has, and the composition may really crystallise or unmix.", "cell": "Number 6 of 6. One cell's values scatter about the glass's.", "atoms_in_the_cell": {"Na": 10, "O": 63, "Si": 21, "Ti": 4, "Zr": 4}, "structure": {"method": "A learned potential's quench, last relaxed in r²SCAN+rVV10 by our DFT code.", "cubic_cell_side_angstrom": 11.418, "positions_angstrom": {"Na": [[10.86, 0.35, 10.34], [0.76, 4.11, 0.35], [2.28, 1.8, 5.25], [8.51, 4.48, 1.76], [5.36, 11.14, 7.44], [1.02, 7.53, 4.27], [3.06, 4.83, 3.04], [2.36, 5.12, 6.06], [10.54, 1.41, 6.16], [2.83, 7.16, 0.27]], "O": [[7.22, 10.99, 9.25], [2.67, 1.83, 9.46], [7.62, 5.32, 5.23], [0.73, 3.24, 2.61], [1.4, 10.91, 5.26], [9.66, 5.08, 9.14], [5.71, 4.43, 3.7], [2.26, 5.23, 10.59], [8.25, 1.7, 3.5], [6.88, 4.1, 8.46], [8.48, 2.99, 6.62], [2.14, 0.6, 3.02], [10.82, 1.09, 3.48], [7.76, 8.66, 1.76], [4.17, 0.46, 5.58], [9.21, 11.14, 5.04], [3.06, 8.6, 9.78], [6.31, 0.07, 2.53], [8.6, 10.34, 11.38], [3.52, 3.5, 4.8], [10.11, 5.79, 6.64], [10.26, 7.64, 8.44], [5.68, 8.21, 7.88], [7.57, 8.45, 9.76], [6.23, 4.14, 11.03], [8.21, 8.74, 4.34], [1.94, 3.95, 8.17], [5.81, 3.33, 6.15], [4.35, 4.3, 9.19], [6.26, 1.56, 10.55], [3.45, 9.87, 3.83], [1.17, 1.45, 7.36], [9.9, 3.63, 0.11], [9.99, 4.68, 3.49], [6.03, 6.32, 9.66], [7.01, 6.64, 3.09], [1.54, 1.93, 0.53], [9.03, 10.87, 2.43], [5.24, 6.64, 5.06], [0.1, 11.32, 1.12], [10.4, 8.93, 1.34], [3.01, 7.91, 5.82], [3.33, 10.07, 7.58], [8.74, 1.82, 9.59], [1.13, 5.37, 4.09], [0.05, 2.6, 9.45], [4.34, 2.43, 0.6], [9.67, 10.07, 9.11], [1.0, 9.59, 2.94], [11.42, 9.63, 7.13], [6.72, 10.54, 5.62], [2.98, 6.25, 8.14], [1.25, 10.61, 9.41], [5.63, 1.93, 3.93], [5.7, 8.88, 3.59], [6.83, 2.59, 1.55], [3.2, 10.99, 11.15], [3.24, 7.11, 2.99], [11.19, 3.35, 5.21], [1.42, 9.15, 0.3], [6.65, 1.6, 7.92], [8.8, 9.27, 6.83], [7.92, 6.67, 7.88]], "Si": [[7.14, 8.26, 3.2], [5.88, 2.68, 0.23], [8.24, 9.9, 9.87], [8.19, 9.91, 5.48], [6.8, 7.43, 8.74], [2.0, 10.58, 3.83], [8.94, 9.67, 1.39], [2.84, 4.98, 9.14], [5.85, 4.72, 9.55], [0.39, 9.76, 1.42], [6.97, 3.04, 7.21], [7.28, 1.19, 9.36], [9.35, 0.49, 3.59], [0.12, 4.18, 3.82], [10.09, 9.13, 7.83], [6.38, 5.78, 4.33], [6.77, 1.56, 2.8], [2.25, 9.84, 10.43], [5.06, 3.28, 4.71], [9.49, 6.26, 8.05], [1.44, 2.47, 8.6]], "Ti": [[4.05, 7.9, 4.26], [3.03, 1.39, 11.17], [0.74, 1.4, 2.18], [9.82, 3.39, 9.87]], "Zr": [[9.36, 4.43, 5.45], [5.2, 11.02, 4.29], [3.68, 8.09, 7.79], [1.59, 10.83, 7.32]]}}, "density": {"method": "The volume that VASP's r²SCAN+rVV10 gave after the learned potential's quench.", "known_error": "It was 4% from the measured density (root mean square) in 45 oxide glasses and dense films.", "g_per_cm3": 2.66}, "thermal_conductivity": {"method": "Calculated by the harmonic theory of Allen and Feldman, in r²SCAN+rVV10 without spin, by our plane-wave PAW DFT code. That relaxed the cell's atoms again at its volume, to 0.003 eV/Å, and found its force constants by perturbation theory, at 500 eV and Γ. They were interpolated to 4×4×4 wavevectors, with the long-ranged forces of the Born charges. A mode's diffusivity sums its couplings to the others by the heat flux, and we gave that sum's delta function a Gaussian's standard deviation of 1.2 meV, which is four spacings of the lower half of the modes. The modes have Bose–Einstein statistics, and the structure is frozen at every temperature. Anharmonicity, the long free paths of sound waves, any electrons' heat and a film's interfaces are left out.", "known_error": "It usually reads low, and it failed its check on films. For about 55 bulk oxide glasses at room temperature, it gave a median 0.8 of the measured value, and 0.65 to 1.1 for eight in ten. About a quarter of those were measured as diffusivities, which we multiplied by our own heat capacities. For 19 oxide and nitride films the median was 0.8 too, but that range was 0.5 to 1.6, and it predicted the changes between one laboratory's films no better than assuming none. In–Zn and In–Ga–Zn oxides read 0.45 to 0.75, and no oxide of Hf or Zr could be checked. Other temperatures are nearly unchecked, and the cold values can be much lower still, as Si₃N₄'s was at 100 K.", "at_300_k_w_per_m_k": 0.728, "along_x_y_and_z_at_300_k_w_per_m_k": [0.665, 0.778, 0.741], "by_temperature_w_per_m_k": {"100 K": 0.403, "150 K": 0.533, "200 K": 0.62, "250 K": 0.682, "300 K": 0.728, "400 K": 0.792, "500 K": 0.832, "600 K": 0.858}}, "dielectric_response": {"method": "Perturbation theory in r²SCAN+rVV10 by our DFT code, on a shifted 2×2×2 mesh, with the ions' part from the harmonic modes at Γ. One soft mode can dominate that part in a cell.", "known_error": "These weren't themselves checked against measurements. In 356 oxide cells both constants were a median 2% above those of a method in VASP, whose static constant erred by about 25% against measured oxides. That one was 1.6 to 1.8 times too high for five of nine films with much La or Zr, and only 0.4 to 0.6 of the four highest measured constants, those of Nb₂O₅, SrTa₂O₆, LaLuO₃ and a bismuth borate.", "electronic_dielectric_constant": 2.53, "static_dielectric_constant": 6.93, "mean_born_charges_e": {"Na": 1.1, "O": -1.77, "Si": 3.27, "Ti": 3.7, "Zr": 4.21}}, "run_times": ["r²SCAN+rVV10 relaxation, perturbation theory with a field and Allen–Feldman sums in our DFT code (102 atoms): 511 s on 16 vCPUs (AMD EPYC)."]}